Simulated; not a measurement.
{"formula": "Ba2LaGeSe5", "space_group": "Cmc2_1", "property": "electric field gradients and quadrupole couplings", "method": {"name": "r²SCAN+rVV10", "program": "dft", "known_error": "In our tests on 74 crystals, 83 quadrupole couplings of various elements lay typically 10% from the measured ones, and within 25% four times in five, though small ones can be far off."}, "notes": ["The gradients are for atoms at rest. Vzz is the tensor's principal value of largest size. A coupling is the size of eQVzz/h, for the isotope's tabulated quadrupole moment Q (Stone, IAEA, INDC(NDS)-0833, 2021). A site's number counts its element's sites in the structure's order."], "caution": "Some of these results are doubtful; see the notes after them.", "values": {"sites": {"Ba1": {"Vzz_1e21_V_per_m2": 4.51, "asymmetry": 0.15, "isotope": "137Ba", "quadrupole_coupling_size_MHz": 25.7, "highest_NQR_line_MHz": 12.9}, "Ba2": {"Vzz_1e21_V_per_m2": -7.35, "asymmetry": 0.57, "isotope": "137Ba", "quadrupole_coupling_size_MHz": 41.9, "highest_NQR_line_MHz": 22.1}, "La": {"Vzz_1e21_V_per_m2": 5.44, "asymmetry": 0.12, "Vzz_axis": "at 77° to its shortest bond (to Se)", "isotope": "139La", "quadrupole_coupling_size_MHz": 27.1, "highest_NQR_line_MHz": 5.8}, "Ge": {"Vzz_1e21_V_per_m2": -8.48, "asymmetry": 0.42, "isotope": "73Ge", "quadrupole_coupling_size_MHz": 40.2, "highest_NQR_line_MHz": 6.6}, "Se1": {"Vzz_1e21_V_per_m2": 37.9, "asymmetry": 0.27}, "Se2": {"Vzz_1e21_V_per_m2": -1.5, "asymmetry": 0.94}, "Se3": {"Vzz_1e21_V_per_m2": 23.5, "asymmetry": 0.17}, "Se4": {"Vzz_1e21_V_per_m2": -4.15, "asymmetry": 0.1}, "Se5": {"Vzz_1e21_V_per_m2": 31.1, "asymmetry": 0.06}}}, "structure": {"cell": {"a": 4.541, "b": 18.652, "c": 13.04}, "sites": [["Ba", "4a", 0, 0.1172, 0], ["Ba", "4a", 0, 0.1231, 0.3526], ["La", "4a", 0, 0.2007, 0.659], ["Ge", "4a", 0, 0.4489, 0.2575], ["Se", "4a", 0, 0.0336, 0.68], ["Se", "4a", 0, 0.2993, 0.0114], ["Se", "4a", 0, 0.3208, 0.3182], ["Se", "4a", 0, 0.3542, 0.676], ["Se", "4a", 0, 0.4965, 0.9229]], "relaxed_in": "r²SCAN+rVV10", "starting_structure": "a calculated one from the Alexandria database"}, "ground_state": {"method": "r²SCAN+rVV10", "program": "dft", "energy_above_hull_meV_per_atom": 39, "magnetic_order": "none"}, "notes_on_the_results": {"notes": ["Among the atoms of La, Vzz lies along 2 different directions.", "At Ba1, Ba2, Ge, Se1, Se2, Se3, Se4 and Se5, a coarser mesh of k-points may change the gradient by up to a quarter, or by 0.04 × 10²¹ V/m² where it is small.", "Where the asymmetry is near 1, Vzz's sign and axis say little."]}, "run_times": {"this_property": ["r²SCAN+rVV10 single point with electric field gradients, 2 runs (18 atoms): 61 s (180 k-points) and 64 s (432 k-points) on 16 vCPUs (AMD EPYC)."]}}